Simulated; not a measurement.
{"formula": "KZnP", "space_group": "P6_3/mmc", "property": "refractive index and optical absorption", "method": {"name": "r²SCAN by independent particles, moved to HSE06's gap, without excitons, local fields, phonons or spin–orbit coupling", "program": "dft", "known_error": "In our tests on 54 crystals with direct gaps over 1.2 eV, it missed the refractive index measured below the gap by 3% on average, while Abbe numbers were about a quarter too high, and absorption near the edge was often only half the measured."}, "notes": ["The onsets share the error of HSE06's gap. In our tests on 150 semiconductors to which it gave 1 to 4 eV, HSE06 missed the measured gap by 0.3 eV on average, and was up to about 1 eV too narrow in ionic ones.", "The remaining notes are on the crystal's structure and ground state.", "The gap in r²SCAN is typically 20 to 30% too narrow, by our tests."], "caution": "Some of these results are doubtful; see the notes after them.", "structure": {"cell": {"a": 4.061, "c": 10.148}, "sites": [["K", "2a", 0, 0, 0], ["Zn", "2c", "1/3", "2/3", 0.25], ["P", "2d", "1/3", "2/3", 0.75]], "relaxed_in": "r²SCAN", "starting_structure": "a measured one from the Crystallography Open Database"}, "values": {"refractive_index_at_long_wavelengths": 2.6, "electronic_permittivity": 6.75, "refractive_index_at_589_nm": 2.97, "refractive_index_at_589_nm_by_polarisation": {"across c": 3.26, "along c": 2.3}, "birefringence_at_long_wavelengths": 0.636, "birefringence_at_589_nm": 0.955, "abbe_number": null, "onset_of_direct_absorption_at_1_per_μm_eV": 1.72, "onset_above_band_gap_eV": 0.05, "onset_of_direct_absorption_at_10_per_μm_eV": 2.78, "direct_absorption_at_589_nm_per_μm": 2.7, "efficiency_of_an_ideal_solar_cell_0.5_μm_thick_by_direct_absorption_percent": 26.3}, "ground_state": {"method": "r²SCAN", "program": "dft", "energy_above_hull_meV_per_atom": 0, "magnetic_order": "none"}, "notes_on_the_results": {"notes": ["Every transition is moved up by 0.33 eV, which makes the least direct gap 1.67 eV, as in HSE06. That is also its band gap.", "The transition across r²SCAN's least direct gap, at Γ, is allowed: its Kane energy 2|p|²/m is 4.78 eV, as a mean over polarisations (7.2 across c and 0.00 along c). That is summed over the 2 transitions within about 0.03 eV of the lowest.", "Some polarisation reaches 1 per μm at 1.70 eV, and at 2.92 eV all of them do, a spread of 1.22 eV. By axis, it is first reached at 1.70 eV across c and 2.92 eV along c.", "Up to 9 eV, the mean ε₂, smoothed, has 5 peaks, of which the lowest in energy and the most prominent are 8.7 at 3.1 eV, 12 at 4.2 eV, 6.5 at 6.9 eV and 3.4 at 8.7 eV.", "Light of 589 nm lies above the direct gap, so the index there is the real part of a complex one, which we haven't tested and which can change fast with the wavelength. The mean index rises by 0.3702 from 656 to 486 nm, for an Abbe number of 5.3, which doesn't count, since the crystal absorbs at or near those wavelengths.", "Sunlight (AM1.5G) offers 23.3 mA/cm² above the band gap of 1.67 eV, of which a film 500 nm thick on a mirror, with no reflection at its front, absorbs 20.8. With only the radiative loss of a perfect absorber with that gap, a film's efficiency would be 26.3%."]}, "run_times": {"this_property": ["HSE06 single point with band energies (6 atoms, 147 k-points, bands at 4 k-points): 15 s on 16 vCPUs (AMD EPYC).", "r²SCAN single point with independent-particle optics, 2 runs (6 atoms, 147 k-points): 5 s (1 k-point for the optics, 10 empty bands) and 38 s (28 empty bands) on 4 vCPUs (AMD EPYC).", "Together these used 6.9 vCPU-minutes."]}}